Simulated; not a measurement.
{"formula": "Cs2LiPuCl6", "space_group": "Fm-3m", "property": "electric field gradients and quadrupole couplings", "method": {"name": "r²SCAN+U (U = 1 eV on Pu)", "program": "dft", "known_error": "In our tests on 74 crystals, none a known magnet or with a U, 83 quadrupole couplings lay typically 10% from the measured ones, but small ones can be far off, and in four salts with nearly degenerate d orbitals Fe's Mössbauer splittings were mostly 1.6 to 3 times too large."}, "notes": ["The gradients are for atoms at rest. Vzz is the tensor's principal value of largest size. A coupling is the size of eQVzz/h, for the isotope's tabulated quadrupole moment Q (Stone, IAEA, INDC(NDS)-0833, 2021).", "Spin–orbit coupling is left out, which can move the gradients at and beside Pu. In our tests it moved some heavy elements' by next to nothing, and Bi's in Bi₂Se₃ by over half.", "The remaining notes are on the crystal's structure and ground state.", "With spin–orbit coupling a gap in r²SCAN+U is usually too narrow, so it needn't be nearer the real one than the gap without.", "r²SCAN+U can choose the wrong magnetic order, or give one to a crystal that really has none."], "caution": "The crystal's structure or ground state is in some doubt; see the notes after the results.", "values": {"sites": {"Cs": {"Vzz_1e21_V_per_m2": 0.007, "asymmetry": 0.0, "isotope": "133Cs", "quadrupole_coupling_size_MHz": 0.0006, "highest_NQR_line_MHz": 0.0001}, "Li": {"Vzz_1e21_V_per_m2": -0.015, "asymmetry": 0.0, "isotope": "7Li", "quadrupole_coupling_size_MHz": 0.015, "highest_NQR_line_MHz": 0.007}, "Pu": {"Vzz_1e21_V_per_m2": null}, "Cl": {"Vzz_1e21_V_per_m2": 4.22, "asymmetry": 0.04, "Vzz_axis": "along ⟨100⟩ (along its bonds to Li and Pu)", "isotope": "35Cl", "quadrupole_coupling_size_MHz": 8.33, "highest_NQR_line_MHz": 4.17}}}, "structure": {"cell": {"a": 10.631}, "sites": [["Cs", "8c", 0.25, 0.25, 0.25], ["Li", "4a", 0, 0, 0], ["Pu", "4b", 0.5, 0.5, 0.5], ["Cl", "24e", 0.2444, 0, 0]], "relaxed_in": "r²SCAN+U (U = 1 eV on Pu)", "starting_structure": "a calculated one from the Alexandria database"}, "ground_state": {"method": "r²SCAN+U", "program": "dft", "energy_above_hull_meV_per_atom": 0, "magnetic_order": "ferromagnetic", "kind_of_order_is_decided_in_this_method": false}, "notes_on_the_results": {"notes": ["In 10²¹ V/m², Vzz comes out as +4.66 (asymmetry 0.00) at Pu. That isn't given as a value, since the f shell may be partly filled, and this calculation can't be relied on for which of its orbitals are filled.", "Among the atoms of Cl, Vzz lies along 3 different directions.", "By Löwdin's projections, Cl's p orbital along the axis of Vzz holds 1.79 electrons, and the two across it 1.84 each on average. These counts move charge from anions to cations, so they compare only between sites with like neighbours, and to about 0.03 electron. In our tests an imbalance of under 0.2 electron followed the gradient poorly.", "The gradients are those of the magnetic state, whose order, uneven filling of the orbitals or slight distortion can give a site a gradient or an asymmetry that the structure's symmetry forbids. Where it makes a site's atoms differ, the largest is given. Vzz runs from +3.10 to +4.22 at Cl. An NQR line leaves out the hyperfine field of that order, which would split it.", "The remaining notes are on the crystal's structure and ground state.", "The ground state's moments on plutonium are the spins alone, without the orbital moments that spin–orbit coupling brings. The real moments on plutonium, and their order, may be quite different, or they may vanish.", "The magnetic order is undecided, since the lowest states are too close to rank with confidence. The spins lie 7.5 Å or more apart and hardly couple, so they would be paramagnetic at all but the lowest temperatures.", "An order of the f orbitals shifts atoms by up to 0.02 Å, which is averaged out in the structure that is given.", "The electrons with a U may settle in several states, and this is the lowest that a search found in this cell."]}, "run_times": {"this_property": ["r²SCAN+U single point with electric field gradients (10 atoms, 128 k-points, spin-polarised): 56 s on 4 vCPUs (Intel Xeon).", "r²SCAN+U single point (10 atoms, 128 k-points, spin-polarised): 2.0 min on 4 vCPUs (Intel Xeon).", "Together these used 12 vCPU-minutes."]}}